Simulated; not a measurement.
{"formula": "GeSb2Se4", "space_group": "R-3m", "property": "Seebeck coefficient against doping and temperature", "of": {"carriers": "electrons"}, "method": {"name": "Boltzmann equation at a constant relaxation time, on HSE06's bands with spin–orbit coupling, as our own script fitted them to its levels and r²SCAN's", "program": "The DFT code and BoltzTraP2 26.3.1", "known_error": "In our tests on 16 doped crystals with gaps under 1 eV in r²SCAN, it missed 66 measured coefficients by 20 μV/K in the median, and nine in ten by under 70. Our checks add no k-points between the lines that a note describes, so a value can occasionally be off by several times what they show, above all where many bands cross near an edge, as in a supercell."}, "notes": ["Each mass is that of one parabolic band with as many electrons and the same conductivity or Seebeck coefficient. Those are of the electrons alone, and count the undoped crystal's own among them.", "The values without an axis are for grains of all orientations side by side.", "While one sign of carrier conducts, the coefficient depends on how the relaxation time changes with energy, and not on its length. The second set of values has scattering in proportion to the density of states, which in doped crystals missed measurements by more, nearly always falling short, and sometimes had the wrong sign.", "Doping only moves the Fermi level in the static crystal's bands, which is crude at 10²¹ per cm³. Phonon drag and polarons are left out, and whether the crystal can be so doped or so heated isn't calculated."], "caution": "Some of these results are doubtful; see the notes after them.", "structure": {"cell": {"a": 4.009, "c": 38.682}, "sites": [["Ge", "3a", 0, 0, 0], ["Sb", "6c", 0, 0, 0.4236], ["Se", "6c", 0, 0, 0.1302], ["Se", "6c", 0, 0, 0.2923]], "relaxed_in": "r²SCAN+rVV10", "starting_structure": "a calculated one from the Open Quantum Materials Database"}, "values": {"net_doping_per_cm3": [1e+18, 1e+19, 1e+20, 1e+21], "seebeck_coefficient_microvolt_per_K": {"300 K": [-266, -114, -50, null], "600 K": [-288, -211, -106, null], "900 K": [-44, -247, -172, null]}, "seebeck_coefficient_with_scattering_by_density_of_states_microvolt_per_K": {"300 K": [-198, -49, -10, null], "600 K": [-221, -114, -18, null], "900 K": [-82, -143, -41, null]}, "seebeck_coefficient_by_axis_microvolt_per_K": {"a": {"300 K": [-270, -117, -51, null], "600 K": [-300, -215, -103, null], "900 K": [-75, -252, -164, null]}, "c": {"300 K": [-246, -90, -33, null], "600 K": [-194, -177, -148, null], "900 K": [142, -202, -251, null]}}, "conductivity_over_relaxation_time_1e18_per_ohm_m_s": {"300 K": [0.17, 1.4, 8.9, null], "600 K": [0.16, 1.2, 8.4, null], "900 K": [0.57, 1.1, 8.0, null]}, "conductivity_over_relaxation_time_by_axis_1e18_per_ohm_m_s": {"a": {"300 K": [0.22, 1.9, 13, null], "600 K": [0.22, 1.6, 12, null], "900 K": [0.73, 1.5, 11, null]}, "c": {"300 K": [0.068, 0.49, 1.4, null], "600 K": [0.057, 0.36, 1.8, null], "900 K": [0.24, 0.35, 2.3, null]}}, "undoped_seebeck_coefficient_microvolt_per_K": {"300 K": -47, "600 K": -4, "900 K": 18}, "undoped_seebeck_coefficient_with_scattering_by_density_of_states_microvolt_per_K": {"300 K": -79, "600 K": -46, "900 K": -53}, "undoped_seebeck_coefficient_by_axis_microvolt_per_K": {"a": {"300 K": -82, "600 K": -32, "900 K": -16}, "c": {"300 K": 118, "600 K": 156, "900 K": 204}}, "undoped_conductivity_over_relaxation_time_1e18_per_ohm_m_s": {"300 K": 0.0018, "600 K": 0.096, "900 K": 0.56}, "undoped_conductivity_over_relaxation_time_by_axis_1e18_per_ohm_m_s": {"a": {"300 K": 0.0022, "600 K": 0.12, "900 K": 0.71}, "c": {"300 K": 0.00095, "600 K": 0.044, "900 K": 0.26}}, "undoped_carriers_of_each_sign_per_cm3": {"300 K": 5600000000000000.0, "600 K": 3.8e+17, "900 K": 2.8e+18}, "fermi_level_above_the_conduction_band_bottom_eV": {"300 K": [-0.01, 0.08, 0.26, null], "600 K": [-0.09, 0.04, 0.24, null], "900 K": [-0.12, -0.02, 0.21, null]}, "conductivity_mass_in_electron_masses": {"300 K": [0.17, 0.2, 0.32, null], "600 K": [0.21, 0.23, 0.33, null], "900 K": [0.27, 0.28, 0.35, null]}, "seebeck_mass_in_electron_masses": {"300 K": [0.17, 0.2, 0.37, null], "600 K": [0.22, 0.25, 0.42, null], "900 K": [0.33, 0.35, 0.54, null]}, "highest_power_factor_over_relaxation_time_1e10_W_per_m_K2_s": {"300 K": 12, "600 K": 39, "900 K": 72}, "doping_at_that_power_factor_per_cm3": {"300 K": 6e+20, "600 K": 6e+20, "900 K": 8e+20}, "seebeck_coefficient_at_that_power_factor_microvolt_per_K": {"300 K": -56, "600 K": -95, "900 K": -120}, "with_a_coefficient_of_at_least_100_microvolt_per_K": {"highest_power_factor_over_relaxation_time_1e10_W_per_m_K2_s": {"300 K": 1.9, "600 K": 34}, "doping_at_that_power_factor_per_cm3": {"300 K": 1e+19, "600 K": 5e+20}, "seebeck_coefficient_at_that_power_factor_microvolt_per_K": {"300 K": -101, "600 K": -100}}, "gap_of_these_bands_eV": 0.3}, "ground_state": {"method": "r²SCAN+rVV10", "program": "dft", "energy_above_hull_meV_per_atom": 30, "magnetic_order": "none"}, "notes_on_the_results": {"notes": ["The bands are r²SCAN's, corrected by a fit to HSE06's own levels at 35 k-points. Near the edges the fit misses a point that is left out of it by about 2 meV, on average.", "The bands have a gap of 0.30 eV, against a gap of 0.20 eV in r²SCAN with spin–orbit coupling. HSE06 was made self-consistent on a thin k-mesh, which can widen a narrow gap by about 0.05 eV.", "The sums count the calculated bands' states within 1.2 eV of the band edges, with BoltzTraP2's limit on the Fermi function's argument (fd._FD_XMAX) set to 60. For the second set, our script finds the mean squared velocity at each energy in bins of 0.005 meV, on up to eight randomly shifted k-meshes.", "BoltzTraP2 interpolated the bands from 1,671 k-points that symmetry leaves distinct, and misses further points near the edges by about 1 meV. The crystal's lattice planes lie up to 12.9 Å apart, so each k-point near a band edge was put on a line of 16 across the zone, at right angles to those planes. As a check, the sums were repeated with lines of half as many, and with a Fourier series that is smoother from one line to the next, and on a coarser mesh of the interpolated bands, each time with other random shifts. That changes the given tables of Seebeck coefficients and conductivities by 1% or less, with a coefficient's size taken as at least 86 μV/K and at most 500.", "The undoped crystal's own electrons and holes change the coefficient by 10 μV/K or more up to 10¹⁸ per cm³ at 600 K and up to 10¹⁹ at 900 K, and the second set's often at heavier doping and lower temperature too. Those values hang on the gap, and on giving electrons and holes the same relaxation time.", "The undoped values hang on the gap, and the coefficient above all on the assumption that electrons and holes have the same relaxation time. At 900 K the two sets disagree even in its sign, so the bands alone don't settle it. At 300 K they hold only for a perfect crystal, since a real one's defects can outnumber so few carriers.", "A null Seebeck coefficient at one doping is where the Fermi level would lie over 0.5 eV beyond the gap, which wasn't calculated.", "The highest power factor is sought among the dopings of 10¹⁷ to 10²¹ per cm³ that give the coefficient the carriers' own sign, and leave the Fermi level within 0.5 eV of the gap. At 300, 600 and 900 K it is still rising at one of those limits. At 300 and 600 K its coefficient is under 100 μV/K in size, so the carriers' own conduction of heat would leave a poor thermoelectric.", "The remaining notes are on the crystal's structure and ground state.", "In r²SCAN+rVV10, a gap as narrow as this crystal's is often half the real one, or less."]}, "run_times": {"this_property": ["r²SCAN single point, 2 runs (7 atoms): 5 s (64 k-points) and 7 s (256 k-points) on 4 vCPUs (AMD EPYC).", "r²SCAN single point with band energies, 3 runs (7 atoms, 128 k-points): from 5 s (bands at 3 k-points) to 12 s (bands at 89 k-points) on 4 vCPUs, summing to 23 s.", "r²SCAN+SOC single point with band energies, 4 runs (7 atoms, 98 k-points): from 11 s (bands at 30 k-points) to 26 s (bands at 128 k-points) on 16 vCPUs (AMD EPYC), summing to 67 s.", "r²SCAN+SOC single point with band energies, 3 runs (7 atoms, 98 k-points): from 17 s (bands at 3 k-points) to 19 s (bands at 6 k-points) on 4 vCPUs (AMD EPYC), summing to 54 s.", "Gaussian-process model of a hybrid's correction to the bands, 3 runs: 1 to 2 s each on 4 vCPUs (AMD EPYC), summing to 4 s.", "HSE06+SOC single point with band energies, 2 runs (7 atoms, 25 k-points, light settings): 86 s (bands at 12 k-points) and 1.7 min (bands at 18 k-points) on 16 vCPUs (AMD EPYC).", "r²SCAN+SOC single point with band energies, 11 runs (7 atoms, 98 k-points): from 22 s to 91 s (both of those: bands at 132 k-points) on 16 vCPUs (Intel Xeon), summing to 5.9 min.", "BoltzTraP2, band interpolation and Boltzmann transport, 4 runs (7 atoms, 7 bands): from 29 s (851 irreducible k-points) to 61 s (1,671 irreducible k-points) on 4 vCPUs (AMD EPYC), summing to 2.9 min.", "Together these used 3.0 vCPU-hours."]}}